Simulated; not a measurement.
{"formula": "GaAlVF6", "space_group": "P312", "property": "effective masses", "method": {"name": "r²SCAN+U without spin–orbit coupling or phonons, as the bare bands' conductivity masses, averaged over each edge's carriers at 300 K", "program": "The DFT code and BoltzTraP2 26.3.1"}, "notes": ["A carrier's mass is the harmonic mean over directions.", "The distance to the next band is the least at one k-point, among the states within 0.1 eV of the edge.", "A density-of-states mass is that of one band with both spins which would hold as many carriers.", "The moments are held in their order, which a real crystal may have lost at 300 K. Another order, even of nearly the same energy, can halve or double a heavy mass.", "These masses can depend strongly on the U, and with the same U two codes differed by a quarter in one of our tests. Real carriers in such a crystal may hop as small polarons, which are left out.", "Coordinates of k are in the reciprocal axes of the conventional cell.", "The remaining notes are on the crystal's structure and ground state.", "In our tests on five chlorides and bromides, the gap in r²SCAN with a U was up to 1.5 eV too narrow. We have tested no fluoride, whose gap may be several eV too narrow.", "r²SCAN+U can choose the wrong magnetic order, or give one to a crystal that really has none."], "caution": "Some of these results are doubtful; see the notes after them.", "structure": {"cell": {"a": 5.254, "c": 5.527}, "sites": [["Ga", "1a", 0, 0, 0], ["Al", "1d", "1/3", "2/3", 0.5], ["V", "1f", "2/3", "1/3", 0.5], ["F", "6l", 0.0386, 0.3893, 0.3157]], "relaxed_in": "r²SCAN+U (U = 1 eV on V)", "starting_structure": "a calculated one from the Alexandria database"}, "values": {"electron_mass_mₑ": 1.1, "electron_masses_by_direction_mₑ": {"in the ab plane": 1.0, "along c": 1.4}, "electron_density_of_states_mass_mₑ": 1.6, "effective_density_of_conduction_states_at_300_K_per_cm3": 4.9e+19, "conduction_bottom_at": "M", "distance_to_the_next_conduction_band_of_its_spin_eV": 0.94, "distance_to_the_conduction_bottom_of_the_other_spin_eV": 0.07, "hole_mass_mₑ": 31, "hole_masses_by_direction_mₑ": {"in the ab plane": 26, "along c": 49}, "hole_density_of_states_mass_mₑ": 15, "effective_density_of_valence_states_at_300_K_per_cm3": 1.5e+21, "valence_top_at": "near k = (0.66, −0.33, 0.15)", "distance_to_the_next_valence_band_of_its_spin_eV": 0.0, "distance_to_the_valence_top_of_the_other_spin_eV": 2.46}, "ground_state": {"method": "r²SCAN+U", "program": "dft", "energy_above_hull_meV_per_atom": 131, "magnetic_order": "ferromagnetic", "kind_of_order_is_decided_in_this_method": false}, "notes_on_the_results": {"notes": ["The remaining notes are on the crystal's structure and ground state.", "The magnetic order is undecided, since the lowest states are too close to rank with confidence.", "The gap depends on the order: in r²SCAN+U and on the same k-points, another state, with opposed spins and no net moment, has a gap that is 0.08 eV wider."], "on_the_method": {"known_error": "We have no test on magnets or on bands as narrow as its holes', whose masses depend strongly on the functional and the U, and whose real carriers often hop as small polarons."}}, "run_times": {"this_property": ["r²SCAN+U single point with band energies, 5 runs (9 atoms, 384 k-points, spin-polarised): from 12 s (bands at 65 k-points) to 26 s (bands at 320 k-points) on 16 vCPUs (AMD EPYC), summing to 94 s.", "r²SCAN+U single point with band energies (9 atoms, 384 k-points, bands at 1 k-point, spin-polarised): 25 s on 4 vCPUs (AMD EPYC).", "BoltzTraP2, band interpolation and Boltzmann transport (9 atoms, 6 bands, 257 irreducible k-points): 8 s on 4 vCPUs (AMD EPYC).", "Together these used 27 vCPU-minutes."]}}